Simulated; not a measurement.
{"formula": "Hg3AsS4Br", "space_group": "P6_3mc", "property": "orbital make-up of the electronic states", "method": {"name": "r²SCAN, with Löwdin's projections of the states", "program": "our DFT code", "known_error": "In our tests on 61 crystals, our DFT code and VASP agreed within 0.05 eV on a centre and 1 point on a share nine times in ten, but another choice of orbitals often changes a share by 10 to 60% of itself, and typically moves a centre by 0.1 eV, or by 0.3 for an early metal's d and 0.7 for a metal's p."}, "notes": ["Our DFT code projects the states on free atoms' orbitals, made orthogonal by Löwdin's method, and our own script averages over energy, so counts and shares are approximate.", "A shell's centre is the mean energy of the middle 80% of its filled states, over all its element's atoms, and its marks are the means around their 10% and 90% points. Its count includes its share of the bonds, so a formally empty shell has one too.", "Energies are from the valence-band top, and states are counted down to −17 eV. A shell may have gaps between its marks, so its centre is a mean and needn't be a level. Weight in a distant band can pull a mark far out, and the centre too.", "The shares of the highest filled and the lowest empty state are means over any states that are degenerate with them. Those within 0.3 eV can differ, since a flatter band nearby can outweigh that state.", "These states are calculated without spin–orbit coupling, which would split Br 4p and Hg 5d.", "The remaining notes are on the crystal's structure and ground state.", "The gap in r²SCAN is typically 20 to 30% too narrow, by our tests."], "caution": "Some of these results are doubtful; see the notes after them.", "structure": {"cell": {"a": 7.505, "c": 9.626}, "sites": [["Hg", "6c", 0.496, 0.504, 0], ["As", "2a", 0, 0, 0.0128], ["S", "2b", "1/3", "2/3", 0.1328], ["S", "6c", 0.1492, 0.8508, 0.3874], ["Br", "2b", "1/3", "2/3", 0.7174]], "relaxed_in": "r²SCAN", "starting_structure": "a measured one from the Crystallography Open Database"}, "values": {"filled_shells": {"Hg 5d": {"electrons_per_atom": 9.9, "centre_eV": -6.12, "lower_mark_eV": -6.7, "upper_mark_eV": -4.7}, "As 4s": {"electrons_per_atom": 1.8, "centre_eV": -10.13, "lower_mark_eV": -14.6, "upper_mark_eV": -2.4}, "As 4p": {"electrons_per_atom": 2.7, "centre_eV": null, "lower_mark_eV": null, "upper_mark_eV": -1.0}, "S 3p": {"electrons_per_atom": 4.7, "centre_eV": -2.44, "lower_mark_eV": null, "upper_mark_eV": -0.6}, "Br 4p": {"electrons_per_atom": 5.7, "centre_eV": -1.53, "lower_mark_eV": -3.8, "upper_mark_eV": -0.6}}, "shares_within_0.3_eV_of_the_valence_band_top_percent": {"S 3p": 68, "As 4p": 9, "Br 4p": 9, "As 4s": 6, "Hg 5d": 5, "the rest": 4}, "shares_within_0.3_eV_of_the_conduction_band_bottom_percent": {"S 3p": 26, "As 4p": 11, "Br 4p": 2, "Hg 5d": 2, "As 4s": 1, "the rest": 59}, "shares_of_the_highest_filled_state_percent": {"S 3p": 70, "As 4p": 10, "As 4s": 7, "Br 4p": 6, "Hg 5d": 4, "the rest": 3}, "shares_of_the_lowest_empty_state_percent": {"S 3p": 23, "As 4p": 11, "Hg 5d": 2, "Br 4p": 1, "the rest": 63}}, "ground_state": {"method": "r²SCAN", "program": "our DFT code", "energy_above_hull_meV_per_atom": 8, "magnetic_order": "none"}, "notes_on_the_results": {"notes": ["Part of As 4p lies far down, among the s bands, which pull its lower mark down to −11.9 eV, and can pull its centre too, which comes out at −4.21 eV, so neither is given as a value.", "Part of S 3p lies far down, among the s bands, which pull its lower mark down to −6.2 eV, so that isn't given as a value.", "The rest of the states lies in shells that aren't named, such as most elements' outer s, or in no orbital, as between the atoms. At the conduction-band bottom it is so large that the named shells are a poor description. Most metals' empty p shells aren't projected on, so their neighbours' counts and shares take in part of that weight."]}, "run_times": {"this_property": ["Our DFT code, r²SCAN single point with density of states (18 atoms, 48 k-points, 486-point k-mesh for the density of states): 40 s on 16 vCPUs (AMD EPYC)."]}}